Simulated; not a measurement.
{"material": "amorphous SiO₂/largely crystalline HfO₂ with an oxide layer of Be, at 10.9×10¹⁴ cations/cm²", "family": "thinner and thicker dipole layers between amorphous silica and largely crystalline hafnia", "design": {"dopant": "Be", "codopant": null, "share": 50, "cations": 12}, "added_cations_1e14_per_cm2": {"Be": 10.88}, "method": "Learned potentials made this structure. NEP89 quenched the two films, and PET-MAD relaxed them, and then, with every mass set to 25 u, melted the middle of the stack at 5000 K, held it at 3200 K for 4.5 ps, cooled it to 1400 K in 9 ps and then to 100 K, and relaxed it. r²SCAN at 500 eV (PAW, Γ point, dipole correction) then relaxed it for up to 12 steps, towards 0.12 eV/Å. Atoms tagged 0 stayed where the potentials put them, and those tagged 2 moved as one body. The undoped stacks' and crystalline oxides' values were calculated beforehand in the DFT code, with the same PAW files. A threshold shift is the vacuum step of a blank, which is the same stack with a layer of HfO₂, less this stack's. The blank's layer has as many cations as this one. What HSE06 adds to the blank is taken from a blank with eight. No cell was tested for whether bonds still join the silica to the hafnia.", "check_against_measurements": "At this dose the method failed its check. With La, Al and Y, mean shifts from the blank were 0.37 V off, where predicting no shift gives 0.29, though the three came out in the measured order. From the stack with no layer, which wasn't the check's zero, they were 0.20 V off. The measured values were interpolated or scaled from other doses, and the other elements and quantities are unchecked at this one. No measured shift was compared for Be.", "limits": "There is no silicon channel, gate metal or fixed charge, and the layer was put at the interface by hand. The potentials have no explicit long-range electrostatics. PET-MAD's energies favour large dipoles more than r²SCAN's do, so it probably exaggerates differences between layers. The slab's free faces can set its gap. The melt's height is fixed by an assumed volume for each oxide, which the added thickness mostly repeats.", "note": "This is one small glass. Its step scatters from glass to glass by 0.6 to 1.2 V, depending on the layer, so only the mean of many is a prediction. A state's shares are as the DFT code divides it among the atoms, and another division would give other shares.", "zero_of_the_shifts": "The blank only adds HfO₂ to HfO₂, which should shift nothing, yet its vacuum step lies 0.41 ± 0.05 V from that of the stack with no layer, for an unknown cause. So the zero of these shifts is unsure by about that much, and those from the blank were mostly more negative than the measured ones. This layer's mean shift is negative from the blank and positive from the stack with no layer, so the calculation doesn't show which way it moves a threshold.", "threshold_shift_of_all_cells_V": {"mean": -0.054, "standard_error": 0.084, "cells": 128, "mean_from_the_stack_with_no_layer": 0.356}, "r2SCAN": {"vacuum_step_hafnia_less_silica_eV": -2.247, "slab_gap_eV": 3.971, "highest_filled_state_shares": {"O": 0.95, "Si": 0.01, "Hf": 0.01, "Be": 0.03}, "lowest_empty_state_shares": {"O": 0.39, "Si": 0.0, "Hf": 0.6, "Be": 0.0}, "threshold_shift_V": 0.316, "largest_force_left_eV_per_angstrom": 0.228, "dopants": {"Be": {"effective_coordination_number": 3.18, "oxygen_bond_angstrom": 1.577, "share_of_its_oxygens_on_Si": 0.27, "share_of_its_oxygens_on_Hf": 0.69}}, "Si_O_Si_bridges": 45, "oxygens_on_one_Si": 7, "O_O_bonds": 0}, "structure_from_the_learned_potentials": {"cell_angstrom": [10.5, 10.5, 28.0], "elements": "O O O Si O Si O Si O O O Si Si O Si O Si O O Si O O O Si Si O O O Si Si O Si O Si O Si O Si O Si O O Si O Si O O O O Si O O O O O O O O O O Si O Si O Si O O O O O Si O O O O O Hf O Hf Hf Hf Hf O O O O Hf O O Hf O O Hf O O Hf O O Hf O O O Hf O O O O Hf O Hf Hf O O O Hf O Hf O Hf O Hf O O Hf O O O O O O O O O O Hf Hf O Hf O Hf O O Hf O O O Be Be Be O O O Be O O Be Be Be O O O Be Be O Be Be O Be", "tags": "000101100101110000010110110111000110101010011011010010101100001101010001111121112211212122222212221121112121221222111212111222212112112122122112111111111111111111111111", "positions_angstrom": [[5.747, 2.725, 7.572], [1.735, 3.892, 5.603], [0.318, 4.396, 7.75], [6.211, 3.18, 9.043], [6.294, 5.914, 7.432], [5.457, 4.458, 11.568], [2.169, 4.211, 9.865], [0.259, 4.372, 6.123], [9.318, 0.576, 5.342], [9.005, 7.15, 11.82], [5.131, 6.697, 5.336], [10.139, 8.354, 11.772], [0.775, 4.864, 9.248], [0.267, 1.72, 12.475], [8.843, 1.992, 6.002], [10.344, 5.91, 5.719], [7.461, 5.685, 8.534], [9.013, 8.357, 5.982], [1.593, 8.544, 7.706], [6.365, 9.474, 10.997], [6.5, 4.325, 5.381], [5.43, 8.956, 9.818], [9.452, 9.796, 12.16], [5.953, 2.95, 5.983], [1.436, 7.973, 9.231], [5.617, 8.232, 15.673], [3.918, 0.04, 8.569], [10.121, 4.594, 10.319], [1.361, 9.122, 14.219], [4.115, 8.94, 8.92], [9.634, 3.344, 5.512], [9.035, 6.769, 6.184], [1.346, 0.962, 8.374], [2.629, 3.994, 11.409], [5.92, 3.035, 12.257], [6.416, 5.857, 5.803], [0.279, 8.492, 10.266], [2.049, 9.017, 6.223], [6.485, 1.884, 9.947], [10.226, 0.905, 8.405], [7.291, 6.602, 9.84], [4.352, 7.884, 7.675], [3.193, 3.701, 6.332], [1.2, 6.415, 9.068], [7.431, 6.833, 11.433], [0.735, 9.336, 5.366], [2.889, 8.389, 9.842], [6.588, 5.549, 12.022], [9.304, 1.963, 7.571], [6.514, 1.712, 11.566], [8.743, 6.346, 7.756], [9.842, 10.011, 7.678], [3.934, 4.885, 11.96], [4.4, 3.028, 5.418], [7.747, 10.006, 10.324], [3.531, 5.275, 6.812], [5.28, 4.162, 9.958], [2.988, 2.444, 11.704], [7.236, 1.981, 5.667], [2.794, 10.474, 6.331], [9.833, 9.723, 6.078], [7.792, 6.409, 5.228], [8.902, 0.373, 11.087], [8.13, 1.556, 11.977], [3.943, 6.858, 6.439], [9.838, 0.988, 9.958], [7.516, 4.09, 8.851], [0.787, 8.304, 12.889], [2.828, 7.73, 5.625], [3.059, 2.506, 7.454], [2.815, 0.906, 7.683], [5.823, 0.264, 11.872], [5.216, 5.27, 15.537], [4.071, 7.105, 17.203], [1.9, 5.22, 18.575], [10.431, 7.392, 16.809], [0.426, 5.487, 22.341], [5.787, 5.39, 18.719], [9.084, 3.99, 17.662], [0.331, 1.288, 18.653], [2.177, 8.152, 21.237], [7.425, 5.488, 22.341], [3.847, 4.094, 17.698], [6.643, 8.175, 11.928], [7.426, 6.74, 20.758], [3.664, 3.101, 14.48], [9.175, 8.151, 21.24], [5.667, 2.664, 19.098], [7.424, 4.016, 20.954], [5.672, 2.9, 21.243], [0.424, 9.266, 20.954], [9.174, 4.34, 22.769], [7.427, 0.236, 22.347], [7.423, 1.49, 20.766], [8.948, 0.275, 18.184], [0.425, 0.235, 22.348], [5.68, 9.588, 22.769], [2.175, 4.338, 22.771], [1.944, 3.864, 16.756], [0.039, 2.481, 17.015], [7.428, 9.269, 20.95], [5.75, 7.927, 19.15], [7.498, 6.672, 18.625], [7.551, 2.76, 17.175], [5.67, 1.532, 22.72], [7.547, 8.171, 17.206], [2.173, 6.78, 22.709], [0.375, 6.561, 18.648], [5.675, 6.783, 22.711], [3.924, 5.488, 22.339], [5.88, 4.057, 17.125], [3.922, 4.015, 20.951], [9.173, 9.587, 22.772], [9.177, 1.53, 22.72], [1.962, 1.907, 13.313], [9.262, 7.991, 19.072], [5.108, 8.92, 17.584], [2.172, 1.528, 22.722], [9.456, 9.144, 17.053], [5.672, 4.342, 22.765], [3.984, 1.617, 18.272], [2.107, 2.306, 19.045], [2.722, 1.925, 16.615], [2.173, 2.898, 21.246], [0.425, 6.739, 20.756], [3.925, 6.74, 20.756], [2.178, 9.586, 22.767], [2.23, 7.96, 14.928], [9.178, 6.781, 22.713], [9.34, 1.543, 14.609], [2.656, 5.296, 15.469], [0.425, 1.488, 20.764], [2.079, 7.884, 19.048], [0.424, 5.933, 14.466], [9.173, 2.9, 21.245], [3.796, 5.945, 18.766], [3.922, 1.489, 20.764], [5.678, 8.152, 21.237], [9.188, 5.416, 19.069], [3.927, 0.235, 22.347], [3.93, 9.268, 20.953], [9.201, 2.62, 19.194], [7.34, 1.406, 18.655], [0.425, 4.015, 20.954], [5.143, 2.161, 16.576], [1.364, 4.371, 12.394], [3.924, 4.571, 14.896], [9.282, 0.002, 14.696], [7.11, 8.638, 15.756], [0.065, 9.643, 15.164], [2.17, 10.495, 13.856], [3.453, 10.029, 18.001], [2.128, 9.244, 18.251], [5.886, 0.17, 18.197], [7.65, 5.306, 17.031], [3.933, 2.217, 15.665], [9.481, 2.322, 13.143], [4.919, 6.797, 15.888], [0.809, 9.982, 17.943], [0.112, 5.002, 16.851], [9.554, 3.908, 13.069], [10.432, 6.178, 15.847], [10.331, 4.222, 11.766], [0.968, 3.187, 14.821], [1.864, 6.485, 14.788], [0.375, 4.457, 13.825], [8.176, 9.667, 15.422], [10.364, 2.287, 15.437]]}, "structure_after_r2SCAN": {"cell_angstrom": [10.5, 10.5, 28.0], "elements": "O O O Si O Si O Si O O O Si Si O Si O Si O O Si O O O Si Si O O O Si Si O Si O Si O Si O Si O Si O O Si O Si O O O O Si O O O O O O O O O O Si O Si O Si O O O O O Si O O O O O Hf O Hf Hf Hf Hf O O O O Hf O O Hf O O Hf O O Hf O O Hf O O O Hf O O O O Hf O Hf Hf O O O Hf O Hf O Hf O Hf O O Hf O O O O O O O O O O Hf Hf O Hf O Hf O O Hf O O O Be Be Be O O O Be O O Be Be Be O O O Be Be O Be Be O Be", "tags": "000101100101110000010110110111000110101010011011010010101100001101010001111121112211212122222212221121112121221222111212111222212112112122122112111111111111111111111111", "positions_angstrom": [[5.747, 2.725, 7.572], [1.735, 3.892, 5.603], [0.318, 4.396, 7.75], [6.249, 3.127, 9.037], [6.294, 5.914, 7.432], [5.424, 4.249, 11.594], [2.198, 4.132, 9.797], [0.259, 4.372, 6.123], [9.318, 0.576, 5.342], [8.91, 6.904, 11.767], [5.131, 6.697, 5.336], [10.062, 8.068, 11.688], [0.805, 4.842, 9.231], [0.028, 1.128, 12.15], [8.843, 1.992, 6.002], [10.344, 5.91, 5.719], [7.461, 5.685, 8.534], [9.013, 8.357, 5.982], [1.593, 8.544, 7.706], [6.472, 9.372, 10.963], [6.5, 4.325, 5.381], [5.523, 8.944, 9.744], [9.421, 9.458, 12.363], [5.953, 2.95, 5.983], [1.445, 7.969, 9.228], [5.586, 7.409, 15.177], [3.918, 0.04, 8.569], [10.148, 4.531, 10.291], [1.388, 8.574, 13.98], [4.15, 8.946, 8.921], [9.634, 3.344, 5.512], [9.035, 6.769, 6.184], [1.346, 0.962, 8.374], [2.616, 3.618, 11.262], [5.97, 2.856, 12.25], [6.416, 5.857, 5.803], [0.192, 8.439, 10.212], [2.049, 9.017, 6.223], [6.596, 1.818, 9.904], [10.226, 0.905, 8.405], [7.186, 6.551, 9.84], [4.352, 7.884, 7.675], [3.193, 3.701, 6.332], [1.258, 6.39, 9.121], [7.315, 6.7, 11.43], [0.735, 9.336, 5.366], [2.893, 8.418, 9.845], [6.465, 5.426, 12.03], [9.304, 1.963, 7.571], [6.565, 1.554, 11.505], [8.743, 6.346, 7.756], [9.842, 10.011, 7.678], [3.857, 4.452, 12.06], [4.4, 3.028, 5.418], [7.94, 9.85, 10.489], [3.531, 5.275, 6.812], [5.252, 4.021, 9.985], [2.918, 2.027, 11.355], [7.236, 1.981, 5.667], [2.794, 10.474, 6.331], [9.833, 9.723, 6.078], [7.792, 6.409, 5.228], [9.181, 0.272, 11.266], [8.118, 1.364, 12.015], [3.943, 6.858, 6.439], [9.778, 0.916, 9.917], [7.516, 4.09, 8.851], [0.816, 7.788, 12.645], [2.828, 7.73, 5.625], [3.059, 2.506, 7.454], [2.815, 0.906, 7.683], [5.824, 0.144, 11.788], [5.138, 4.481, 15.036], [4.04, 6.302, 16.744], [1.82, 4.424, 18.174], [10.353, 6.682, 16.467], [0.313, 4.603, 21.949], [5.714, 4.561, 18.296], [8.989, 3.209, 17.263], [0.253, 0.488, 18.277], [2.064, 7.268, 20.844], [7.312, 4.604, 21.949], [3.78, 3.386, 17.232], [6.576, 8.055, 11.922], [7.313, 5.856, 20.365], [3.484, 2.354, 14.109], [9.062, 7.267, 20.847], [5.532, 1.8, 18.711], [7.31, 3.132, 20.561], [5.559, 2.016, 20.851], [0.311, 8.382, 20.561], [9.06, 3.456, 22.376], [7.313, -0.648, 21.955], [7.31, 0.605, 20.373], [8.857, -0.488, 17.748], [0.312, -0.649, 21.955], [5.566, 8.704, 22.376], [2.062, 3.454, 22.378], [1.895, 3.156, 16.362], [0.008, 1.756, 16.693], [7.315, 8.385, 20.558], [5.618, 7.088, 18.734], [7.407, 5.884, 18.207], [7.433, 2.003, 16.803], [5.557, 0.648, 22.327], [7.422, 7.454, 16.808], [2.06, 5.896, 22.316], [0.274, 5.763, 18.262], [5.562, 5.899, 22.318], [3.811, 4.604, 21.947], [5.781, 3.294, 16.645], [3.808, 3.13, 20.558], [9.06, 8.703, 22.379], [9.063, 0.646, 22.327], [1.869, 1.38, 12.928], [9.133, 7.151, 18.707], [5.099, 8.093, 17.113], [2.059, 0.644, 22.329], [9.374, 8.438, 16.596], [5.559, 3.458, 22.373], [3.898, 0.74, 17.852], [2.044, 1.446, 18.691], [2.61, 1.175, 16.25], [2.06, 2.013, 20.854], [0.312, 5.855, 20.363], [3.812, 5.856, 20.363], [2.064, 8.702, 22.374], [2.237, 7.392, 14.682], [9.064, 5.897, 22.321], [9.267, 0.873, 14.351], [2.584, 4.612, 15.04], [0.312, 0.604, 20.372], [2.004, 7.052, 18.638], [0.396, 5.375, 14.155], [9.06, 2.016, 20.852], [3.739, 5.184, 18.335], [3.809, 0.605, 20.371], [5.565, 7.268, 20.844], [9.082, 4.598, 18.676], [3.814, -0.649, 21.954], [3.816, 8.384, 20.56], [9.088, 1.815, 18.799], [7.234, 0.618, 18.252], [0.312, 3.131, 20.561], [5.024, 1.392, 16.143], [1.308, 3.753, 12.245], [3.808, 3.874, 14.376], [9.255, -0.736, 14.117], [7.068, 7.843, 15.286], [0.082, 9.064, 14.89], [2.117, 9.99, 13.541], [3.398, 9.176, 17.559], [2.061, 8.415, 17.83], [5.812, -0.632, 17.732], [7.574, 4.558, 16.604], [3.792, 1.438, 15.272], [9.301, 1.894, 13.04], [4.864, 6.009, 15.408], [0.739, 9.184, 17.614], [0.017, 4.272, 16.456], [9.501, 3.448, 12.914], [10.337, 5.492, 15.512], [10.253, 3.889, 11.633], [0.868, 2.489, 14.493], [1.831, 5.907, 14.506], [0.355, 3.875, 13.635], [8.177, 8.812, 14.903], [10.354, 1.5, 15.156]]}, "run_times": ["melt and quench of 2 cells with the learned potential PET-MAD, 64 runs (168 atoms): 2,757 to 4,748 s each on 4 vCPUs (AMD EPYC, Intel Xeon).", "r²SCAN relaxation, 128 runs (168 atoms): 110 to 756 s each on 16 vCPUs (AMD EPYC, Intel Xeon).", "HSE06 single point, 4 runs (168 atoms): 396 to 638 s each on 16 vCPUs (AMD EPYC, Intel Xeon)."]}